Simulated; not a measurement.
{"formula": "La3FeAl3Ge2", "space_group": "P-62m", "property": "surface energy and work function", "of": {"face": "(1 1 -2 0)", "terminations": ["Al, with 2 La at 0.11 Å beneath it as cut", "2 Al, with FeGe2 at 0.80 Å beneath it as cut"]}, "method": {"name": "r²SCAN on a slab", "program": "dft", "known_error": "In our r²SCAN tests on four faces of Fe and Ni, work functions were 0.25 to 1.0 eV too low, and Fe's mean surface energy matched measurement; other magnets' are untested."}, "notes": ["The slab was started in the crystal's magnetic order, and no other was tried at the face.", "The surface stress is rough: in our test on one face of a metal, it went from 0.8 to 1.9 N/m with the mesh and the thickness.", "The moments are sizes, for each element's outermost atoms, however deep those lie. Each is within a sphere whose radius is about 0.4 of its atom's shortest bond, so a change in that bond at the face changes the value by that alone.", "The slab's two sides differ, so its energy and stress are their means, and any pair of numbers is in the order of the terminations.", "The slab is bare and stoichiometric. A learned potential (PET-OMat) chose its cut and starting positions, from which r²SCAN relaxed it, with its middle held. A reconstruction may have been missed, and no other thickness was tried.", "The remaining notes are on the crystal's structure and ground state.", "r²SCAN puts the magnetic metals Cr, Fe and Co too low in energy beside many of their compounds, so one that has been made can seem unstable, most of all where that element is among its competing phases.", "r²SCAN can give a metal moments that are too large, or that the real one lacks, and can choose the wrong order."], "caution": "Some of these results are doubtful; see the notes after them.", "values": {"mean_surface_energy_J_per_m2": 1.08, "work_function_eV": [2.29, 4.3], "mean_tensile_surface_stress_averaged_over_directions_N_per_m": 0.5, "outer_atoms_move_out_from_slab_middle_A": [{"Al": -0.39}, {"Al": -0.32}], "moment_within_spheres_of_topmost_atoms_μB": [{"Fe": 2.05}, {"Fe": 2.43}], "their_moment_within_spheres_in_the_crystal_μB": [{"Fe": 2.53}, {"Fe": 2.53}]}, "structure": {"cell": {"a": 7.311, "c": 4.377}, "sites": [["La", "3f", 0.4056, 0, 0], ["Fe", "1a", 0, 0, 0], ["Al", "3g", 0.7821, 0, 0.5], ["Ge", "2d", "1/3", "2/3", 0.5]], "relaxed_in": "r²SCAN", "starting_structure": "a calculated one from the Alexandria database", "slab": {"atoms": 54, "thickness_A": 11.0, "surface_cell": {"a": 8.75, "b": 12.66, "gamma": 90.0}}}, "ground_state": {"method": "r²SCAN", "program": "dft", "energy_above_hull_meV_per_atom": 66, "magnetic_order": "antiferromagnetic"}, "notes_on_the_results": {"notes": ["Those differ slightly, which adds to the error of any difference between the runs, and can by itself fail a check.", "The final run, on a finer mesh than the relaxation's, leaves forces of up to 0.09 eV/Å, so the moves are rough.", "The cut breaks 18.0 La–Al (3.38 to 3.52 Å), 7.2 Al–Ge (2.95 Å), 7.2 La–Ge (3.12 Å), 7.2 La–La (3.85 Å) and 1.8 La–Fe (2.97 Å) bonds per nm², for the two new faces together."]}, "run_times": {"this_property": ["The learned potential PET-OMat, first guess at the structure, which DFT may not use (18 atoms): 7 s on 4 vCPUs (AMD EPYC).", "The learned potential PET-OMat, screening and relaxations of candidate slabs, 4 runs: from 37 s (at most 96 atoms, 1 face) to 2.1 min (at most 146 atoms, 3 faces) on 16 vCPUs (AMD EPYC), summing to 5.5 min.", "r²SCAN relaxation in a fixed cell, 2 runs (spin-polarised, cell with vacuum): 3.0 min (36 atoms, 25 k-points, 8 steps) and 3.9 min (54 atoms, 15 k-points, 7 steps) on 16 vCPUs (Intel Xeon).", "r²SCAN single point, 5 runs (spin-polarised): from 1.9 min (18 atoms, 8×8×8 k-mesh) to 9.9 min (18 atoms, 616 k-points) on 16 vCPUs (Intel Xeon), summing to 26 min.", "r²SCAN relaxation in a fixed cell (36 atoms, 25 k-points, spin-polarised, cell with vacuum, 7 steps): 9.7 min on 16 vCPUs (Intel Xeon).", "r²SCAN single point (36 atoms, 64 k-points, spin-polarised, cell with vacuum): 6.6 min on 16 vCPUs (Intel Xeon).", "Together these used 15 vCPU-hours.", "These runs were for 3 cuts of its faces together."]}}